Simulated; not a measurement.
{"film": "amorphous In–Ga–Zn oxide (In:Ga:Zn = 3:1:2)", "defect": "one added O", "series": "Added O atoms in amorphous In–Ga–Zn oxide (In:Ga:Zn = 3:1:2), from site to site", "method": "Plane-wave PAW DFT in our DFT code, at the one k-point (¼, ¼, ¼) and at the film's own fixed lattice. r²SCAN found the structures, with the middle of a smooth cutoff at 330 eV in the searches and then at 540 eV. HSE06, DD-PBE0 and HISS are single points at those structures, at 510 eV. DD-PBE0 has 1/ε∞ = 0.26 of exact exchange, by the film's calculated ε∞, and HISS is a double range-separated hybrid. An even number of electrons was relaxed without spin, and then tested for a lower magnetic state in r²SCAN, but in the hybrids only at a peroxide's saddles with a narrow gap. \"HSE06, relaxed\" is no single point, but has each structure converged again in HSE06. At each charge DFT relaxed starting structures about the site. Where a first round of those gave a form of the wanted sort, with an even number of electrons, a learned potential proposed more. The lowest form of that sort was taken, which needn't be the lowest in the cell. Where hops were searched, it then settled, step by step, into any lower minimum that it reaches with its charge kept, either over less than 0.2 eV or, if that minimum is no hop away, by a way no higher than its lowest hop. The film wasn't annealed about it. At −2 the added O is an oxide ion like the rest, and is taken to be the one that is left over when all O are matched to the perfect film's sites by the least movement. At 0 two O are bonded, as a peroxide. The first starts lay within about 3.5 Å of the chosen O, and were followed wherever they relaxed to. The charge −1, which has one hole within 4.2 Å of the added O, was searched from their forms. A single hole counts as trapped if two atoms have at least 0.45 of its spin in r²SCAN, by Hirshfeld's moments. r²SCAN tends to spread a hole, and to distort the film too little about it. It may find none where a hybrid would, and the hybrids' single points may bind one too weakly. That, or a missed form, would make the correlation energy U too low. So a hole was also relaxed in HSE06 directly, with the metals pushed back from one O near the defect, and the spin set there. It began from r²SCAN's lowest minimum, or from the form with no hole, and r²SCAN's starts may include its result. In \"HSE06, relaxed\", levels and comparisons between sites take the lower of the two forms, unless that hole went over 4.2 Å away. Where it's over 0.1 eV the lower, those comparisons leave out the other methods' values that involve this charge, as a film's means always do. They leave out those values in every method where HSE06's hole didn't stay at the defect, and r²SCAN's lies over 0.2 eV above one that spread or went elsewhere. A formation energy has the Fermi level at the same method's conduction edge, counts O from ½O₂ at rest, and has Kumagai and Oba's correction for a charge's images. A level (q/q′) is the Fermi level at which those charges' lowest forms tie. Unless they say otherwise, levels are counted from the same method's conduction edge in the perfect cell, with its atoms at rest, so a positive one is in the band. The valence edge is that cell's highest filled level, and a level under it means that the holes would rather be in the band. Two charges' forms may lie at different places, and what is calculated from both then includes the energy of that move. The edges are from a 2×2×2 mesh through Γ. Electrons that spread over more than a quarter of the atoms are the band's, and give no value. Atoms' charges and spins, lengths and harmonic wavenumbers are r²SCAN's, the last with all but the defect's own atoms held. A free energy adds the ideal gases, those atoms' modes and an O₂'s spin states, less the chosen O's three modes for each O of the film that those atoms include or replace, and no other change in the film's vibrations or edges. To see whether the glass itself had relaxed, each of r²SCAN's forms was undone and relaxed, which can miss a gain. A form one hop away wasn't, and may include one. It's the end of a hop that was recorded, and others may end lower. In, Ga and Zn count as bonded to O, F or N within 2.65, 2.35 and 2.5 Å, and to Cl within 0.35 more. Two anions are bonded within 2.1 Å, or 2.3 with Cl. A metal's count of O leaves out an added O₂. Its bond to O is broken or made if it passes that length by 0.15 Å on both sides. Coordinates are in Å from the middle of the defect's anions, or from the O that has most of a lone hole, as are a form's distances to the chosen site and to other forms. The film's change leaves out any atom that is added or taken out, with its bonds.", "film's_making": "The film is modelled by 7 cubic, periodic and stoichiometric cells of 168 atoms, with no surface and no hydrogen of their own. A learned potential cooled each from a melt, at 10 K/ps from 1,900 to 700 K, at no pressure. 1 more of this film's cells was dropped for beginning to crystallise. r²SCAN relaxed the cells to zero pressure, though a cube keeps a shear stress of about 1 GPa, and aged them: it put a vacancy (neutral, and +2) or a proton at each O, or a hydride beside each metal atom, relaxed, undid that and relaxed again, and kept any form that was over 0.04 eV lower with no O–O or metal–metal bond. A wider search can still find lower ones. A sputtered or ALD film isn't made so, and its structure may differ.", "known_errors": "At 30 sites of ten such defects in three compositions, r²SCAN's search was repeated with up to twice the starts and other random shakes. Of their 55 forms, 51 kept their energy within 0.05 eV. The other four differed by 0.3 to 0.5 eV (20 to 35% of r²SCAN's mean gap), two each way, so a search can miss a lower form. In cells four times as large, relaxed again in r²SCAN at the lower cutoff and with no new search, 55 formation energies moved by 0.13 eV, and 39 levels by 0.12 (root mean squares; both about 9% of that gap). Those of charged added O, of two holes and of two trapped electrons moved by up to 0.5. At the same structures, 16 r²SCAN levels differed in VASP by 0.04 eV, and 47 formation energies by 0.08 (root mean squares; 3 and 6% of that gap). From each method's conduction edge, 27 two-electron levels of added O, and of N, F or Cl in an O's place, lay on average 0.60 eV higher in r²SCAN than in the RPA with G₀W₀'s edge, and 0.42 higher in HSE06 (20 and 14% of G₀W₀'s gap). DD-PBE0's and HISS's differed from the RPA's by 2 and 4% of it (root mean squares).", "lab_check": "No energy or level of this defect in an amorphous film was compared with a measurement, so those and their trends with composition are unchecked. We found no sound measured energy of a peroxide of In, Ga or Zn. In crystals, the enthalpies of making Li₂O₂, SrO₂ and BaO₂ from their metals' oxides and O₂ were compared with measured ones, at 298 K and with r²SCAN's harmonic modes. HSE06's were too high by 0.29 eV for each added O (a root mean square; 49% of their size), which misses our bar of 0.2 eV, DD-PBE0's by 49%, HISS's by 41% and r²SCAN's by 27%. HSE06's changes between metals were off by 17% of the measured changes, within our bar of 50%. HSE06's gap of amorphous InGaZnO₄ is 21% under measured ones, and DD-PBE0's and HISS's are 8 to 9% over.", "cell": {"atoms": "In36 Ga12 Zn24 O96", "side_Å": 13.01, "film's_density_g/cm³": 6.19}, "site": "cell 5, site 86, an O that was chosen at random, apart from its cell's others", "cell's_gap_eV": {"r²SCAN": 1.22, "HSE06": 2.31, "DD-PBE0": 3.1, "HISS": 3.22, "HSE06, relaxed": 2.38}, "calculated_static_permittivity_in_the_correction": 13.9, "charges": [{"charge": "0", "starting_structures": "42", "it_is": "a peroxide ion", "bonds": ["O–O at 1.512 Å"], "its_anions": [{"atom": "O", "its_metals_(and_how_many_O_each_has)": "Ga at 1.95 Å (5 O), Zn at 2.38 Å (5 O)", "Bader_charge_e": -0.74}, {"atom": "O", "its_metals_(and_how_many_O_each_has)": "Zn at 1.98 Å (5 O), In at 2.40 Å (6 O), In at 2.50 Å (6 O)", "Bader_charge_e": -0.74}], "from_the_chosen_site_Å": 3.34, "film's_change": {"furthest_move": "O by 0.70 Å", "move_over_0.5_Å": "1 O, 1 Zn and 1 Ga", "bonds_broken": "1 Ga–O and 1 Zn–O", "bonds_made": "1 In–O and 1 Zn–O"}, "atoms_within_3.5_Å_xyz": "O -0.14 -0.64 -0.38; O 0.14 0.64 0.38; Zn 1.07 -0.54 1.67; Ga -1.97 -0.52 -1.06; In 2.29 0.89 -0.88; O -2.69 0.10 0.54; O 2.71 -0.45 0.64; In -1.67 1.58 1.63; O -1.67 0.73 -2.36; O 1.14 1.85 -2.35; In -0.80 2.55 -1.84; O -1.53 -2.32 -1.68; In 0.09 -3.26 -0.79; O -1.63 2.96 -0.01; O 0.42 -1.82 2.89", "its_own_atoms'_wavenumbers_cm⁻¹": [834, 461, 419, 272, 202, 186], "formation_energy_eV": {"r²SCAN": 0.38, "HSE06": 0.54, "DD-PBE0": 0.53, "HISS": 0.39, "HSE06, relaxed": 0.53}, "to_add_for_a_free_energy_eV": {"against": "0.2 bar of O₂"}}, {"charge": "−1", "starting_structures": "9, of which 7 trapped their charge on other atoms", "its_anions": [{"atom": "O", "its_metals_(and_how_many_O_each_has)": "Ga at 1.84 Å (5 O), Zn at 1.95 Å (4 O), In at 2.15 Å (6 O)", "Bader_charge_e": -1.23, "spin": 0.13}], "atoms_with_at_least_0.1_of_the_hole's_spin": [{"atom": "O", "its_metals_(and_how_many_O_each_has)": "Ga at 2.08 Å (5 O), In at 2.31 Å (6 O), In at 2.32 Å (6 O)", "Bader_charge_e": -0.89, "spin": 0.7, "is_the_defect's_own_atom": false}, {"atom": "O", "its_metals_(and_how_many_O_each_has)": "Ga at 1.84 Å (5 O), Zn at 1.95 Å (4 O), In at 2.15 Å (6 O)", "Bader_charge_e": -1.23, "spin": 0.13, "from_the_first_Å": 2.56, "is_the_defect's_own_atom": true}, {"atom": "O", "its_metals_(and_how_many_O_each_has)": "In at 2.06 Å (6 O), In at 2.15 Å (6 O), In at 2.15 Å (6 O)", "Bader_charge_e": -1.25, "spin": 0.1, "from_the_first_Å": 2.91, "is_the_defect's_own_atom": false}], "from_the_chosen_site_Å": 3.28, "film's_change": {"furthest_move": "Zn by 1.30 Å", "move_over_0.5_Å": "2 Zn, 8 O and 1 In", "bonds_broken": "1 In–O and 3 Zn–O", "bonds_made": "4 In–O and 3 Zn–O"}, "atoms_within_3.5_Å_xyz": "O 0.00 0.00 0.00; Ga 0.64 1.14 1.30; Zn 0.46 -1.82 -0.51; In -2.06 0.61 -0.10; O 1.98 -0.44 1.56; O -0.79 2.37 0.68; O -2.15 -0.25 1.79; O -0.11 -1.74 -2.37; O 2.33 -1.44 -1.09; O 1.58 1.80 -1.78; O 0.13 -2.85 1.06; Zn -1.44 -1.97 1.94; O -2.79 -1.00 -1.28; In 1.74 -0.29 -2.75; O -1.98 1.89 -1.87; O 0.35 1.11 3.14; In -0.28 3.24 -1.22; O 2.01 2.46 1.46", "formation_energy_eV": {"r²SCAN": 0.04, "HSE06": 0.33, "DD-PBE0": -0.04, "HISS": -0.26, "HSE06, relaxed": 0.27}, "of_which_the_images'_correction_in_r²SCAN_eV": 0.1, "the_hole_as_it_relaxed_in_HSE06_directly,_with_that_method's_lengths_and_spins": {"its_anions": [{"atom": "O", "its_metals_(and_how_many_O_each_has)": "Ga at 1.90 Å (5 O), Zn at 2.03 Å (4 O), In at 2.12 Å (6 O), Zn at 2.39 Å (5 O)", "spin": 0.38}], "atoms_with_at_least_0.1_of_the_hole's_spin": [{"atom": "O", "its_metals_(and_how_many_O_each_has)": "Zn at 1.86 Å (4 O), Zn at 1.93 Å (5 O), In at 2.14 Å (6 O)", "spin": 0.47, "is_the_defect's_own_atom": false}, {"atom": "O", "its_metals_(and_how_many_O_each_has)": "Ga at 1.90 Å (5 O), Zn at 2.03 Å (4 O), In at 2.12 Å (6 O), Zn at 2.39 Å (5 O)", "spin": 0.38, "from_the_first_Å": 2.3, "is_the_defect's_own_atom": true}], "from_the_chosen_site_Å": 3.55, "from_the_other_charges'_forms_Å": {"0": 2.4, "−2": 0.8}, "film's_change": {"furthest_move": "Zn by 1.29 Å", "move_over_0.5_Å": "2 Zn, 7 O and 1 In", "bonds_broken": "1 In–O and 3 Zn–O", "bonds_made": "3 In–O and 3 Zn–O"}, "formation_energy_eV": {"HSE06, relaxed": 0.73}}}, {"charge": "−2", "starting_structures": "48", "it_is": "an oxide ion", "its_anions": [{"atom": "O", "its_metals_(and_how_many_O_each_has)": "Ga at 1.83 Å (5 O), Zn at 1.93 Å (4 O), In at 2.10 Å (6 O)", "Bader_charge_e": -1.3}], "from_the_chosen_site_Å": 3.16, "film's_change": {"furthest_move": "Zn by 1.32 Å", "move_over_0.5_Å": "2 Zn, 8 O and 1 In", "bonds_broken": "1 In–O and 3 Zn–O", "bonds_made": "5 In–O and 3 Zn–O"}, "atoms_within_3.5_Å_xyz": "O 0.00 0.00 0.00; Ga 0.78 0.95 1.36; Zn 0.51 -1.82 -0.40; In -2.01 0.60 0.00; O -0.73 2.36 0.78; O 2.15 -0.37 1.82; O -2.13 -0.30 1.88; O -0.05 -1.81 -2.28; O 1.66 1.76 -1.69; O 2.39 -1.46 -0.98; O 0.22 -2.84 1.18; O -2.73 -1.02 -1.18; Zn -1.38 -2.00 2.05; In 1.81 -0.33 -2.64; O -1.95 1.87 -1.78; O 0.34 1.06 3.19; In -0.23 3.19 -1.11", "its_own_atoms'_wavenumbers_cm⁻¹": [638, 556, 264], "formation_energy_eV": {"r²SCAN": -0.8, "HSE06": -0.74, "DD-PBE0": -1.44, "HISS": -1.61, "HSE06, relaxed": -0.83}, "of_which_the_images'_correction_in_r²SCAN_eV": 0.42, "to_add_for_a_free_energy_eV": {"against": "0.2 bar of O₂"}}], "between_the_charges'_forms_in_r²SCAN_Å": {"0 and −1": 2.1, "0 and −2": 2.0, "−1 and −2": 0.1}, "levels_from_the_conduction_edge_eV": {"(0/−2)": {"r²SCAN": -0.59, "HSE06": -0.64, "DD-PBE0": -0.98, "HISS": -1.0, "HSE06, relaxed": -0.68}, "(0/−1)": {"r²SCAN": -0.34, "HSE06": -0.21, "DD-PBE0": -0.57, "HISS": -0.65, "HSE06, relaxed": -0.26}, "(−1/−2)": {"r²SCAN": -0.84, "HSE06": -1.07, "DD-PBE0": -1.4, "HISS": -1.36, "HSE06, relaxed": -1.1}}, "those_levels_over_the_valence_edge_eV": {"(0/−2)": {"r²SCAN": 0.63, "HSE06": 1.67, "DD-PBE0": 2.12, "HISS": 2.22, "HSE06, relaxed": 1.7}, "(0/−1)": {"r²SCAN": 0.87, "HSE06": 2.1, "DD-PBE0": 2.53, "HISS": 2.57, "HSE06, relaxed": 2.12}, "(−1/−2)": {"r²SCAN": 0.38, "HSE06": 1.24, "DD-PBE0": 1.7, "HISS": 1.86, "HSE06, relaxed": 1.28}}, "correlation_energy_U,_the_second_electron's_level_less_the_first's_eV": {"r²SCAN": -0.5, "HSE06": -0.86, "DD-PBE0": -0.84, "HISS": -0.71, "HSE06, relaxed": -0.84}, "stablest_of_these_charges_at_the_conduction_edge,_before_any_hop": {"r²SCAN": "−2", "HSE06": "−2", "DD-PBE0": "−2", "HISS": "−2", "HSE06, relaxed": "−2"}, "those_methods_agree_on_it": true, "notes": ["At charge −1, the film doesn't go back once the defect is undone, but in r²SCAN stays 0.11 eV over where it began.", "At charge −2, the film doesn't go back once the defect is undone, but in r²SCAN stays 0.11 eV over where it began."], "note_on_the_runs": "A run of rough relaxations has up to four, with the time of all and the steps of the longest.", "run_times": ["rough r²SCAN relaxations of a search, in our DFT code, 39 runs (168 to 169 atoms): 92 to 1,853 s each on 4 vCPUs (AMD EPYC, Intel Xeon).", "relaxations with a learned potential, and not DFT, 2 runs (169 atoms): 7 s each on one shared H100.", "r²SCAN relaxation and single point, in our DFT code, 7 runs (168 to 169 atoms): 151 to 611 s each on 8 vCPUs (AMD EPYC, Intel Xeon).", "single points in HSE06, DD-PBE0, HISS, with the search for lower states, in our DFT code, 3 runs (169 atoms): 48 to 98 s each on one H100.", "HSE06 relaxation and single point, in our DFT code, 4 runs (169 atoms): 24 to 84 s each on one H100.", "r²SCAN force constants by finite differences, in our DFT code, 3 runs (168 to 169 atoms): 196 to 461 s each on 8 vCPUs (AMD EPYC, Intel Xeon).", "the molecule O₂ in each method, in our DFT code (2 atoms): 46 s on one H200.", "rough r²SCAN relaxations of a search, in our DFT code (168 atoms): 72 s on 8 vCPUs (AMD EPYC).", "single points in HSE06, DD-PBE0, HISS, with the search for lower states, in our DFT code (168 atoms): 47 s on one H200.", "HSE06 relaxation and single point, in our DFT code (168 atoms): 25 s on one H200.", "single points in r²SCAN, HSE06, DD-PBE0, HISS, with the search for lower states, in our DFT code (168 atoms): 123 s on one H200.", "single points in HSE06, with the search for lower states, in our DFT code (168 atoms): 37 s on one H200."]}